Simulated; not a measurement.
{"formula": "Cd4TeSeS2", "space_group": "I-42m", "property": "dielectric response", "method": {"name": "r²SCAN perturbation theory for the field, and r²SCAN+rVV10 finite displacements for the vibrations, at 0 K", "program": "dft", "known_error": "In our tests against measurements, in r²SCAN, electronic permittivities of main-group and closed-shell compounds were typically 4% too high (65 crystals), and static ones under 20 were 4% off (85, mostly measured at room temperature)."}, "notes": ["In our tests on crystals that have gaps under 1.5 eV and no Pb or Bi, the electronic permittivity was up to 40% off.", "The indices and the reflectance, at normal incidence, hold well below the gap and above the vibrations, and the polarisability is by Clausius and Mossotti's relation. A single permittivity is a mean over directions, and the single index and the reflectance follow from the mean electronic permittivity. The principal indices are listed lowest first, and the birefringence is their spread.", "Tensors have x along a and y in the plane of a and b, and a Born tensor is that of the atom at its site's listed position, with a row for each direction of the field.", "The listed frequencies are harmonic, at Γ and transverse, with each degenerate set given once. Stability away from Γ wasn't calculated.", "The static permittivity is for a cell that keeps its shape, so it leaves out any part from a piezoelectric strain.", "The values leave out spin–orbit coupling.", "The remaining notes are on the crystal's structure and ground state.", "Without spin–orbit coupling, a narrow gap in r²SCAN+rVV10 of a compound of Sb, Te, Hg or Tl can be too wide as well as too narrow.", "With spin–orbit coupling a gap in r²SCAN+rVV10 is usually too narrow, so it needn't be nearer the real one than the gap without."], "caution": "Some of these results are doubtful; see the notes after them.", "structure": {"cell": {"a": 6.09, "c": 12.104}, "sites": [["Cd", "8i", 0.2392, 0.2392, 0.3644], ["Te", "2a", 0, 0, 0], ["Se", "2b", 0, 0, 0.5], ["S", "4d", 0, 0.5, 0.25]], "relaxed_in": "r²SCAN+rVV10", "starting_structure": "a calculated one from the Alexandria database"}, "values": {"static_permittivity": 9.81, "electronic_permittivity": 6.34, "ionic_permittivity": 3.47, "refractive_index": 2.52, "principal_refractive_indices": [2.515, 2.521, 2.521], "birefringence": 0.006, "reflectance_below_the_gap": 0.186, "electronic_polarisability_Å3_per_formula_unit": 34.3, "static_permittivity_tensor": [[9.83, 0, 0], [0, 9.83, 0], [0, 0, 9.78]], "electronic_permittivity_tensor": [[6.36, 0, 0], [0, 6.36, 0], [0, 0, 6.32]], "born_charges_e": [{"site": "Cd", "mean": 2.23, "tensor": [[2.23, -0.01, -0.01], [-0.01, 2.23, -0.01], [0.01, 0.01, 2.22]]}, {"site": "Te", "mean": -1.83, "tensor": [[-1.78, 0, 0], [0, -1.78, 0], [0, 0, -1.94]]}, {"site": "Se", "mean": -2.19, "tensor": [[-2.13, 0, 0], [0, -2.13, 0], [0, 0, -2.32]]}, {"site": "S", "mean": -2.44, "tensor": [[-2.5, 0.09, 0], [-0.09, -2.5, 0], [0, 0, -2.32]]}], "infrared_active_frequencies_cm-1": [43, 52, 60, 153, 153, 178, 185, 243, 246, 271], "permittivity_that_each_adds": [0.0, 0.0, 0.0, 0.71, 0.48, 0.65, 0.26, 0.41, 0.95, 0.0], "other_optical_frequencies_cm-1": [65, 128, 131, 141, 261], "highest_polar_longitudinal_frequency_cm-1": 278}, "ground_state": {"method": "r²SCAN+rVV10", "program": "dft", "energy_above_hull_meV_per_atom": 24, "magnetic_order": "none"}, "notes_on_the_results": {"notes": ["The least direct gap is only 1.09 eV in r²SCAN, whose gaps are usually too narrow, so the electronic permittivity and the figures that follow from it may be too large. In our tests r²SCAN's ε∞ was 7% above measurement in GaAs, but 29% in Cu₂O, whose band edge has d states.", "Of the 3.47 that the ions add to the mean permittivity, 0.95 comes from the vibration at 246 cm⁻¹ (kinetic energy 83% S and 15% Cd), 0.71 from that at 153 cm⁻¹ (61% Te and 38% Cd) and 0.65 from that at 178 cm⁻¹ (72% Se and 23% Cd). The polar vibrations' mean frequency, weighted by what each adds and taken over inverse squares, is 185 cm⁻¹.", "The lowest optical vibration's kinetic energy is 77% Cd and 13% Te, and the highest one's 95% S."]}, "run_times": {"this_property": ["r²SCAN+rVV10 finite-difference Γ-point phonons with their ground state (8 atoms, 5×5×5 k-mesh): 68 s on 16 vCPUs (AMD EPYC).", "r²SCAN DFPT permittivity and Born charges with their ground state (8 atoms, 5×5×5 k-mesh, 8×8×8 k-mesh for the density and further k-points of its own for the field's response): 65 s on 16 vCPUs (AMD EPYC).", "Together these used 35 vCPU-minutes."]}}